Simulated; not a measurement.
{"formula": "MnAu2F8", "space_group": "P-1", "property": "Bader charges", "method": {"name": "r²SCAN+U+rVV10 (U = 1.7 eV on Mn), with Bader's analysis of the density", "program": "our DFT code", "known_error": "In our tests on over 100 crystals, our DFT code's and VASP's mean charges of an element differed by 0.01 e in the median, and by about 0.3 e at most, in perchlorates, where our DFT code's match a calculation with all the electrons."}, "notes": ["Sites are numbered by element in the order of the structure's list, and are given only where an element's atoms differ by 0.05 e or more.", "A Bader charge is not an oxidation state: in a salt it's usually smaller, and in an alloy it also counts how the atoms share the space.", "Our own script averages the atoms' charges, and gives any maximum of the density on a bond between two like atoms of a non-metal or metalloid to those atoms.", "The values leave out spin–orbit coupling.", "The remaining notes are on the crystal's structure and ground state.", "A non-collinear magnetic order, of which none was calculated, may be lower.", "In our tests on five chlorides and bromides, the gap in r²SCAN with a U was up to 1.5 eV too narrow. We have tested no fluoride, whose gap may be several eV too narrow.", "r²SCAN+U+rVV10 can choose the wrong magnetic order, or give one to a crystal that really has none."], "structure": {"cell": {"a": 4.613, "b": 6.176, "c": 6.18, "alpha": 91.98, "beta": 77.57, "gamma": 64.7}, "sites": [["Mn", "1a", 0, 0, 0], ["Au", "2i", 0.4496, 0.3268, 0.6813], ["F", "2i", -0.0163, 0.7945, 0.7981], ["F", "2i", 0.2246, 0.1116, 0.729], ["F", "2i", 0.3265, 0.4519, 0.3971], ["F", "2i", 0.4201, 0.7507, 0.0311]], "relaxed_in": "r²SCAN+U+rVV10 (U = 1.7 eV on Mn)", "starting_structure": "a calculated one from the Alexandria database"}, "values": {"mean_charges_e": {"Mn": 2.06, "Au": 1.39, "F": -0.61}, "charges_of_unlike_sites_e": {"F1": -0.67, "F2": -0.63, "F3": -0.51, "F4": -0.61}, "mean_basin_volumes_Å3": {"Mn": 7.5, "Au": 19.3, "F": 13.5}}, "ground_state": {"method": "r²SCAN+U+rVV10", "program": "our DFT code", "energy_above_hull_meV_per_atom": 78, "magnetic_order": "antiferromagnetic"}, "notes_on_the_results": {"notes": ["The remaining notes are on the crystal's structure and ground state.", "Another structure of this formula, one built by analogy with a form of NiAu₂F₈, in space group P2_1/c, lies 58 meV per atom below the crystal."]}, "run_times": {"this_property": ["Our DFT code, r²SCAN+U+rVV10 single point with Bader charges (22 atoms, 308 k-points, spin-polarised): 2.4 min on 16 vCPUs (AMD EPYC)."]}}